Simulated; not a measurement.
{"formula": "Sb2Se3", "space_group": "Pnma", "property": "the electronic and static permittivities, Born charges and optical vibrations at Γ", "method": {"name": "the dielectric response, starting from the crystal as relaxed in PBEsol", "program": "our DFT code", "run_in": "PBEsol", "as_run": ["Our DFT code calculated the response to a field and the vibrations at Γ by perturbation theory in PBEsol, for the relaxed crystal."], "by_quantity": ["birefringence: PBEsol, of the electrons alone, at long wavelengths; in size", "refractive index: PBEsol, of the electrons alone, at long wavelengths"], "in_general": "Perturbation theory gives the electronic permittivity and, except in most magnets, the Born charges. Where it can't take the ground state's functional, another stands in. Harmonic vibrations give the ions' part. Against measurements, r²SCAN's electronic permittivity was typically 5% off (HSE06's 2%), at worst 31% high or 66% low, and the top frequency 3%. Across 120 crystals, r²SCAN's static permittivity was typically 4% off below 20, and 21% above. Our DFT code gives the electrons' response and force constants. A repeat uses VASP. Our own scripts take slopes where runs give only forces or Berry phases, impose symmetry and sum rules, find the modes, and apply Gonze and Lee's formulas.", "caveats": ["In our tests r²SCAN's ε∞ was 7% above measurement in GaAs, but 29% in Cu₂O, whose band edge has d states."]}, "notes": ["Our DFT code calculated the response to a field and the vibrations at Γ by perturbation theory in PBEsol, for the relaxed crystal."], "caution": "Some of these results are doubtful; see the notes after them.", "structure": {"cell": {"a": 11.801, "b": 3.979, "c": 11.321}, "sites": [["Sb", "4c", 0.0238, 0.25, 0.1709], ["Sb", "4c", 0.3506, 0.25, 0.9621], ["Se", "4c", 0.0534, 0.25, 0.6326], ["Se", "4c", 0.2143, 0.25, 0.3039], ["Se", "4c", 0.3707, 0.25, 0.5521]], "relaxed_in": "PBEsol", "starting_structure": "a measured one from the Crystallography Open Database"}, "values": {"electronic_permittivity": 21.42, "static_permittivity": 80.3, "refractive_index": 4.629, "birefringence": 1.189, "lowest_optical_vibration_at_Γ_in_cm⁻¹": 17, "highest_vibration_at_Γ_without_the_longitudinal_shift_in_cm⁻¹": 215, "highest_vibration_at_Γ_with_the_longitudinal_shift_in_cm⁻¹": 216}, "notes_on_the_results": {"notes": ["Electronic permittivity ε∞, with the ions held: 14.70 along a, 24.35 along b and 25.23 along c, with a mean of 21.42. Well below the gap and above the vibrations, the mean gives a refractive index of 4.629, and the birefringence is 1.189. Light that passes straight through the layers has indices of 4.935 and 5.023, which differ by 0.088. In PBEsol, whose gaps are usually too narrow, the least direct gap is only 0.78 eV, so the index and the figures that follow from it may be too large. In our tests r²SCAN's ε∞ was 7% above measurement in GaAs, but 29% in Cu₂O, whose band edge has d states.", "Born charges in e, as means over directions: Sb1 +5.36 (principal values +2.33, +5.79 and +7.96), Sb2 +4.87 (principal values +2.71, +4.64 and +7.25), Se1 −3.46 (principal values −4.83, −4.09 and −1.46), Se2 −3.03 (principal values −3.99, −3.66 and −1.45), Se3 −3.74 (principal values −4.96, −4.62 and −1.62).", "Static permittivity, with the ions free and the cell held: 19.5 along a, 94.5 along b and 127 along c, with a mean of 80.3. For a field straight across the layers it is 19.5. Of the 58.9 that the ions add to the mean, 23.1 comes from the vibration at 67 cm⁻¹ (kinetic energy 51% Se and 49% Sb), 17.4 from that at 90 cm⁻¹ (58% Se and 42% Sb) and 6.71 from that at 39 cm⁻¹ (57% Sb and 43% Se). The lowest vibration that adds 0.1 or more is at 29 cm⁻¹ (63% Sb and 37% Se), and adds 0.19. The polar vibrations' mean frequency, weighted by what each adds and taken over inverse squares, is 64 cm⁻¹.", "Optical vibrations at Γ, without the longitudinal shift, run from 17 to 215 cm⁻¹, and number 57. The lowest one's kinetic energy is 55% Sb and 45% Se, and the highest one's 58% Se and 42% Sb. With the field that a long polar wave brings, the highest frequency in any direction is 216 cm⁻¹.", "The lowest frequency is too near zero to tell whether the crystal would distort, since for such a vibration a real one under 20 cm⁻¹ can't be told from an imaginary one."], "on_the_method": {"caveats": ["In PBEsol, whose gaps are usually too narrow, the least direct gap is only 0.78 eV, so the index and the figures that follow from it may be too large.", "The lowest frequency is too near zero to tell whether the crystal would distort, since for such a vibration a real one under 20 cm⁻¹ can't be told from an imaginary one."]}}, "run_times": {"this_calculation": ["Our DFT code, PBEsol DFPT Γ-point phonons, permittivity and Born charges with their ground state (20 atoms, 84 k-points, 1,408-point k-mesh for the field's response in a reduced basis): 20 min on 32 vCPUs (AMD EPYC)."]}}